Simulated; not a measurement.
{"material": "amorphous Si₈₄B₁₆ oxynitride with 59% N", "nominal_atomic_percent": {"B": 6.44, "N": 35.23, "O": 24.49, "Si": 33.84}, "how_its_cells_were_made": "The learned potential PET-MAD-S 1.6 cooled 6 melts of about 98 atoms (starting temperature 4000 to 4300 K) at 110 to 120 K/ps, with its pressure corrected to DFT's, to 45% of their starting temperature, and then to 300 K in a few ps. VASP, in r²SCAN+rVV10 without spin, then relaxed each glass's atoms and volume at 0 K. Springs kept the hot anions from pairing. So fast a quench leaves more disorder than a real glass has, and the composition may really crystallise or unmix.", "caution": "Some of these results are doubtful; see the notes after them.", "cell": "Number 1 of 6. One cell's values scatter about the glass's.", "atoms_in_the_cell": {"B": 6, "N": 34, "O": 24, "Si": 33}, "structure": {"method": "A learned potential's quench, last relaxed in r²SCAN+rVV10 by our DFT code.", "cubic_cell_side_angstrom": 10.377, "positions_angstrom": {"B": [[6.8, 4.93, 4.54], [2.89, 9.7, 5.34], [9.08, 3.72, 7.02], [7.82, 2.28, 7.45], [0.99, 3.19, 9.28], [6.76, 2.78, 3.19]], "N": [[3.43, 9.34, 9.87], [2.51, 8.38, 5.34], [7.39, 6.15, 4.72], [10.26, 10.01, 6.27], [6.77, 1.41, 8.02], [1.16, 2.2, 5.34], [7.69, 0.53, 0.23], [5.36, 8.37, 4.86], [7.05, 1.33, 3.03], [3.4, 9.08, 2.68], [4.39, 2.23, 6.3], [5.29, 4.61, 4.89], [9.15, 8.86, 1.18], [3.82, 7.55, 7.69], [8.12, 9.06, 4.62], [5.42, 1.08, 0.6], [5.6, 3.36, 2.46], [3.23, 0.42, 4.79], [3.87, 3.41, 0.18], [6.62, 3.28, 10.02], [2.04, 6.84, 2.86], [9.22, 2.24, 7.0], [4.92, 4.22, 7.97], [4.68, 9.98, 7.29], [1.84, 5.9, 6.34], [0.51, 9.13, 3.62], [7.62, 3.74, 7.38], [10.24, 0.63, 1.36], [2.7, 0.95, 1.29], [3.82, 1.57, 8.97], [3.05, 3.24, 4.18], [2.0, 3.57, 8.29], [10.08, 4.74, 6.81], [0.51, 4.84, 4.04]], "O": [[9.93, 9.99, 9.06], [6.1, 9.37, 2.32], [9.49, 6.49, 10.25], [5.43, 5.42, 0.56], [1.31, 5.95, 8.97], [0.97, 2.75, 2.5], [9.65, 6.63, 2.49], [7.34, 6.92, 1.15], [3.57, 4.92, 2.38], [1.11, 8.13, 7.72], [6.57, 0.75, 5.55], [6.64, 7.9, 6.83], [0.94, 5.13, 1.19], [5.55, 7.76, 9.75], [10.1, 7.27, 5.35], [3.28, 6.85, 0.32], [1.93, 0.15, 7.86], [10.24, 3.99, 9.47], [7.37, 3.66, 4.07], [4.88, 7.05, 2.54], [9.11, 1.18, 4.55], [7.09, 5.8, 9.03], [1.16, 2.2, 10.13], [1.39, 8.9, 1.14]], "Si": [[4.97, 8.55, 3.18], [5.09, 8.4, 6.65], [0.3, 5.45, 10.12], [4.38, 4.05, 3.48], [5.41, 3.83, 0.81], [2.08, 8.35, 3.6], [3.95, 7.76, 9.48], [0.68, 5.83, 2.65], [2.95, 1.95, 5.28], [3.88, 1.69, 0.33], [0.27, 5.74, 5.51], [2.84, 9.63, 1.12], [9.23, 10.25, 0.15], [5.58, 0.99, 6.81], [3.44, 0.01, 8.47], [1.14, 1.7, 1.3], [3.64, 3.27, 8.83], [2.32, 7.46, 6.82], [8.9, 7.23, 1.19], [10.12, 1.32, 5.83], [6.4, 6.52, 10.31], [4.92, 3.84, 6.32], [7.68, 0.41, 4.41], [6.58, 0.4, 1.65], [7.0, 7.71, 5.17], [6.61, 1.56, 9.76], [1.23, 4.97, 7.64], [6.6, 4.32, 8.62], [3.48, 6.46, 1.93], [1.32, 3.31, 3.98], [9.81, 8.86, 4.98], [0.55, 9.64, 7.8], [0.12, 9.46, 2.01]]}}, "density": {"method": "The volume that VASP's r²SCAN+rVV10 gave after the learned potential's quench.", "known_error": "It was 4% from the measured density (root mean square) in 45 oxide glasses and dense films.", "g_per_cm3": 2.75}, "thermal_conductivity": {"method": "Calculated by the harmonic theory of Allen and Feldman, in r²SCAN+rVV10 without spin, by our plane-wave PAW DFT code. That relaxed the cell's atoms again at its volume, to 0.003 eV/Å, and found its force constants by perturbation theory, at 500 eV and Γ. They were interpolated to 4×4×4 wavevectors, with the long-ranged forces of the Born charges. A mode's diffusivity sums its couplings to the others by the heat flux, and we gave that sum's delta function a Gaussian's standard deviation of 1.9 meV, which is four spacings of the lower half of the modes. The modes have Bose–Einstein statistics, and the structure is frozen at every temperature. Anharmonicity, the long free paths of sound waves, any electrons' heat and a film's interfaces are left out.", "known_error": "It usually reads low, and it failed its check on films. For about 55 bulk oxide glasses at room temperature, it gave a median 0.8 of the measured value, and 0.65 to 1.1 for eight in ten. About a quarter of those were measured as diffusivities, which we multiplied by our own heat capacities. For 19 oxide and nitride films the median was 0.8 too, but that range was 0.5 to 1.6, and it predicted the changes between one laboratory's films no better than assuming none. In–Zn and In–Ga–Zn oxides read 0.45 to 0.75, and no oxide of Hf or Zr could be checked. Other temperatures are nearly unchecked, and the cold values can be much lower still, as Si₃N₄'s was at 100 K.", "cautions": ["Some of these results are doubtful; see the notes after them."], "at_300_k_w_per_m_k": 1.18, "along_x_y_and_z_at_300_k_w_per_m_k": [1.13, 1.18, 1.24], "by_temperature_w_per_m_k": {"100 K": 0.45, "150 K": 0.712, "200 K": 0.914, "250 K": 1.07, "300 K": 1.18, "400 K": 1.34, "500 K": 1.44, "600 K": 1.51}, "notes_on_the_results": {"cautions": ["In this cell, halving or doubling the Gaussian changes the value at 100 K by 12%."]}}, "dielectric_response": {"method": "Perturbation theory in r²SCAN+rVV10 by our DFT code, on a shifted 2×2×2 mesh, with the ions' part from the harmonic modes at Γ. One soft mode can dominate that part in a cell.", "known_error": "These weren't themselves checked against measurements. In 356 oxide cells both constants were a median 2% above those of a method in VASP, whose static constant erred by about 25% against measured oxides. That one was 1.6 to 1.8 times too high for five of nine films with much La or Zr, and only 0.4 to 0.6 of the four highest measured constants, those of Nb₂O₅, SrTa₂O₆, LaLuO₃ and a bismuth borate.", "electronic_dielectric_constant": 3.29, "static_dielectric_constant": 6.35, "mean_born_charges_e": {"B": 2.03, "N": -2.22, "O": -1.86, "Si": 3.27}}, "notes_on_the_results": {"caution": ["In this cell, as last relaxed in r²SCAN+rVV10 by our DFT code, boron has only two neighbours within 2 Å at 1 of 6 sites. The learned potential's fast quench often leaves such atoms, which a real glass needn't have. In r²SCAN+rVV10, cells with them typically have a harmonic mode at 1,800 to 2,100 cm⁻¹, which cells without them lack."]}, "run_times": ["r²SCAN+rVV10 relaxation, perturbation theory with a field and Allen–Feldman sums in our DFT code (97 atoms): 347 s on 16 vCPUs (AMD EPYC)."]}